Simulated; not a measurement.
{"series": "A molecule breaks one of a surface atom's bonds (the proton's relay: none; the surface: Si₀.₅Ge₀.₅(100)-(2×1), with one F on each dimer atom; the site: 2; the bond: to *Si (a back bond); the atom's end groups: F; the atom's bonds to the solid: 3)", "what_changes": "the etchant", "about": "These values are gathered from the members' own records, and the series may have further members that aren't given here. A pair of members is compared in the methods that have both. The methods disagree on it if two put it in opposite orders, each by more than any stated margin, and it's otherwise too close to tell if one is within that margin. Signs are counted likewise. A percentage is null where the mean size is within the margin. Agreement between methods doesn't show that they're right.", "quantities": [{"quantity": "the reaction energy, in eV", "methods_and_checks": [{"for": ["F₂"], "about": "Plane-wave PAW DFT on slabs in VASP 6.6.1, with no zero-point terms. A learned potential proposed the structures, r²SCAN+rVV10 converged them, and any other method is a single point on those. Where 17 saddles from the same search were set against experiments, mostly for small molecules on silicon and metals, r²SCAN+rVV10's energy from the gas was off by 0.38 eV on average (70% of their mean size), and too low in 16. Against seven measured activation energies of eliminations from silanes, halodisilanes and germanes in the gas, r²SCAN+rVV10 with zero-point terms was off by 0.18 eV on average (8%), and missed our mark on the changes between like reactions (0.28 eV off, or about 100% of their mean size). On those molecules ωB97M-V (7%) and CCSD(T) (5%) met our marks. The highest step of one atom's removal didn't predict the measured activation energies of eight whole etches of Si and SiO₂, and missed our mark. Three of those, all by halogens or their atoms, had a stage for which no path to a stable product was found, and the other five were off by 0.8 eV on average (about 80%). These checks, and any counts of repeated searches, are from calculations in our DFT code, another code. The quickest 26 of 28 steps that were searched afresh in both codes had the same sort of outcome, though in one a search found only a part of the path. Their r²SCAN+rVV10 barriers and other energies differed by a mean 0.018 eV (under 2%), and by at most 0.05 eV but for two reaction energies (0.13 and 0.28 eV), whose searches probably found different products. The other 2 weren't compared. RPBE has no dispersion term, so can put a state that dispersion binds, as it does a large adsorbed molecule, far too high. The methods' agreement is therefore also counted without it."}, {"for": ["HF"], "about": "Plane-wave PAW DFT on slabs in VASP 6.6.1, with no zero-point terms. A learned potential proposed the structures, r²SCAN+rVV10 converged them, and any other method is a single point on those. Where 17 saddles from the same search were set against experiments, mostly for small molecules on silicon and metals, r²SCAN+rVV10's energy from the gas was off by 0.38 eV on average (70% of their mean size), and too low in 16. Against seven measured activation energies of eliminations from silanes, halodisilanes and germanes in the gas, r²SCAN+rVV10 with zero-point terms was off by 0.18 eV on average (8%), and missed our mark on the changes between like reactions (0.28 eV off, or about 100% of their mean size). On those molecules ωB97M-V (7%) and CCSD(T) (5%) met our marks. The highest step of one atom's removal didn't predict the measured activation energies of eight whole etches of Si and SiO₂, and missed our mark. Three of those, all by halogens or their atoms, had a stage for which no path to a stable product was found, and the other five were off by 0.8 eV on average (about 80%). These checks, and any counts of repeated searches, are from calculations in our DFT code, another code. The quickest 26 of 28 steps that were searched afresh in both codes had the same sort of outcome, though in one a search found only a part of the path. Their r²SCAN+rVV10 barriers and other energies differed by a mean 0.018 eV (under 2%), and by at most 0.05 eV but for two reaction energies (0.13 and 0.28 eV), whose searches probably found different products. The other 2 weren't compared. RPBE has no dispersion term, so can put a state that dispersion binds, as it does a large adsorbed molecule, far too high. The methods' agreement is therefore also counted without it. A value “on a cluster” is a hybrid's on the slab, corrected to the named method on a cluster that is cut from it, and so isn't independent of that hybrid's."}], "members": [{"member": "F₂", "note": "Its own record lists a doubt. A search for the etchant's first reaction there has a record of its own.", "r²SCAN+rVV10": -7.37, "HSE06-D3(BJ)": -7.05, "rev-vdW-DF2": -6.94, "RPBE": -6.31}, {"member": "HF", "note": "Its own record lists a doubt.", "r²SCAN+rVV10": -0.93, "HSE06-D3(BJ)": -0.68, "rev-vdW-DF2": -0.78, "RPBE": -0.41, "ωB97M-V on a cluster": -0.91}], "agreement": {"margin": 0.03, "all methods but RPBE and ωB97M-V on a cluster": {"on_each_member's_sign": {"agree": 2, "disagree": 0}, "on_each_pair's_order": {"agree": 1, "disagree": 0}}, "all methods": {"on_each_member's_sign": {"agree": 2, "disagree": 0}, "on_each_pair's_order": {"agree": 1, "disagree": 0}}, "HSE06-D3(BJ) against r²SCAN+rVV10": {"on_each_member's_sign": {"agree": 2, "disagree": 0}, "on_each_pair's_order": {"agree": 1, "disagree": 0}, "mean_difference": 0.285, "mean_absolute_difference_as_percent_of_the_mean_size": 6.9, "mean_absolute_difference_in_changes_between_members_as_percent_of_their_mean_size": 1.1}, "rev-vdW-DF2 against r²SCAN+rVV10": {"on_each_member's_sign": {"agree": 2, "disagree": 0}, "on_each_pair's_order": {"agree": 1, "disagree": 0}, "mean_difference": 0.29, "mean_absolute_difference_as_percent_of_the_mean_size": 7.0, "mean_absolute_difference_in_changes_between_members_as_percent_of_their_mean_size": 4.3}, "RPBE against r²SCAN+rVV10": {"on_each_member's_sign": {"agree": 2, "disagree": 0}, "on_each_pair's_order": {"agree": 1, "disagree": 0}, "mean_difference": 0.79, "mean_absolute_difference_as_percent_of_the_mean_size": 19.0, "mean_absolute_difference_in_changes_between_members_as_percent_of_their_mean_size": 8.4}}}]}